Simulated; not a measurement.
{"formula": "NbMnRuSn", "space_group": "F-43m", "property": "optical response and colour of a metal", "method": {"name": "r²SCAN", "program": "dft", "known_error": "In our tests on 21 metals, its reflectance near 633 nm missed the measured one by 4 percentage points in the median, but by 19 to 28 in copper, TiN and AuAl₂, and in an earlier test by 38 in VN."}, "notes": ["The spectrum is that of independent particles, without local fields or spin–orbit coupling. The free electrons' damping isn't calculated, but taken as 0.1 eV. The transitions between bands are smeared by 0.1 eV, and their lifetimes, which would smooth peaks and dips, are left out.", "A reflectance is a flat surface's at normal incidence, and the colour is that of its mirror reflection in daylight. They and ε are means over polarisations. The film is free-standing and has that mean ε, and the sunlight is AM1.5G. The sphere is far smaller than the wavelength, and a value for a range is a mean over photon energy. The dip is the lowest clear local minimum from 390 to 750 nm, and its place is only rough.", "These are the figures of the magnetic order that is given, and can change much with that order. The plasma energy and colour can be far off if the moments are false. Its magnetic order, with its orbitals, has less symmetry than the structure, and so adds to any difference between polarisations. Domains, or warmth, would average that part out.", "The lowest plasmon is taken as the first energy at which ε₁ rises through zero with an ε₂ under 2, or under 5 if that zero is sharp. The strongest peak of energy loss can lie far higher. Over 8 eV ε₁ often grazes zero, so the plasmon can be many eV wide, and another zero could have counted. Its energy hasn't been tested against measurement.", "The remaining notes are on the crystal's structure and ground state.", "r²SCAN can give a metal moments that are too large, or that the real one lacks, and can choose the wrong order."], "caution": "The crystal's structure or ground state is in some doubt; see the notes after the results.", "structure": {"cell": {"a": 6.374}, "sites": [["Nb", "4a", 0, 0, 0], ["Mn", "4c", 0.25, 0.25, 0.25], ["Ru", "4d", 0.75, 0.75, 0.75], ["Sn", "4b", 0.5, 0.5, 0.5]], "relaxed_in": "r²SCAN", "starting_structure": "a calculated one from the Open Quantum Materials Database"}, "values": {"unscreened_plasma_energy_of_free_electrons_eV": 2.46, "lowest_plasmon_eV": 19.17, "interband_onset_eV": null, "reflectance_percent": {"450 nm": 52, "550 nm": 51, "633 nm": 50, "650 nm": 50}, "permittivity_at_633_nm": {"ε1": 12, "ε2": 22}, "dip_in_reflectance": {"wavelength_nm": 700, "reflectance_percent": 48}, "interband_ε2": {"0.5 eV": 56, "0.75 eV": 30, "1 eV": 25, "1.25 eV": 26, "1.5 eV": 22, "2 eV": 22, "3 eV": 25, "5 eV": 12}, "colour_CIELAB": {"L*": 76, "a*": 1, "b*": -2, "C*": 2}, "sunlight_absorbed_by_an_opaque_piece_percent": 47, "daylight_through_a_10_nm_film_percent": 20, "width_of_hyperbolic_range_eV": null, "absorption_of_a_small_sphere_in_water_um2_per_um3": {"400 to 700 nm": 9.2, "700 to 1350 nm": 4.8}, "mean_interband_ε2_from_800_to_2500_nm": 29}, "ground_state": {"method": "r²SCAN", "program": "dft", "energy_above_hull_meV_per_atom": 83, "magnetic_order": "antiferromagnetic"}, "notes_on_the_results": {"notes": ["The free electrons' plasma energy is 2.46 eV (2.5 along a, 2.5 along b and 2.3 along c). The mean ε₁ first rises through zero at 0.14 eV, but with an ε₂ of 277 that is too damped to count as a plasmon. The lowest zero that is sharp, or has little loss, is the plasmon at 19.17 eV.", "Up to 8 eV, the mean ε₂ of the transitions between bands has a local peak of 26 at 2.9 eV. It is already over 1 at 0.3 eV, the lowest energy that is looked at, so no onset is given. A clear window, in which it stays under 1 just above the plasmon, is looked for only where the plasmon lies under 5 eV.", "At 633 nm, depending on the polarisation, the reflectance runs from 47 to 52%, a contrast of 5 points.", "The absorption of a small sphere of it in water has no strong, clear peak between 0.5 and 5 eV, but rises to 46 μm² per μm³ by 5 eV. The sphere's plasmon needs ε₁ near −3.5 and a small ε₂.", "From 3.01 eV to 3.47 eV, ε₁ is negative for one polarisation and positive for another, and that is the widest of several such stretches. But to count as hyperbolic it has to be larger in size than ε₂ in both, and no such range is 0.05 eV wide. Within that stretch it comes nearest at 3.16 eV, where ε is −2.7 + 20i along a and 3.0 + 19i along c.", "The order of its spins splits polarisations that the structure makes alike, so its contrast between polarisations and any hyperbolic range may owe something to that order, and aren't given as values.", "The remaining notes are on the crystal's structure and ground state.", "In its magnetic order, a distortion strains the crystal by up to 0.4%, which is averaged out in the structure that is given."]}, "run_times": {"this_property": ["r²SCAN single point with independent-particle optics (8 atoms, 640 k-points, 320-point k-mesh for the optics, 130 bands, k·p interpolation between the k-points, spin-polarised): 2.3 min on 4 vCPUs (AMD EPYC)."]}}